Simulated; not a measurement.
{"formula": "Ca10O(PO4)6", "space_group": "P-6", "property": "phonon spectrum", "method": {"name": "harmonic phonons by finite displacements in r²SCAN", "program": "Our DFT code for the forces and phonopy 4.13 for the interpolation, with our own scripts for the force constants and sums", "known_error": "In our tests of r²SCAN, 11 of 136 crystals with a measured structure had an imaginary mode, and in 7 crystals whose lowest mode was at 20i to 73i cm⁻¹, VASP's lay within 9 cm⁻¹ of it."}, "notes": ["The force constants are from frozen waves at 4 distinct wavevectors, on a superlattice that is at least 13 Å across.", "The LO–TO splitting is from Born charges and ε∞ found by perturbation theory in our DFT code with r²SCAN.", "The zone's boundary is listed only where a wave doubles the cell.", "The dispersion's lines are in the reciprocal axes of the conventional cell, and run from Γ up to the wave that doubles the primitive cell. A point with * is interpolated, which is least sure for the lowest branches, and can make a real mode imaginary. At ζ = 0 the longitudinal modes have their shift for that direction. Only the lowest and the highest modes are listed, and … stands for the rest.", "A negative frequency is an imaginary one.", "The remaining notes are on the crystal's structure and ground state.", "The gap in r²SCAN is typically 20 to 30% too narrow, by our tests."], "caution": "Some of these results are doubtful; see the notes after them.", "structure": {"cell": {"a": 9.463, "c": 6.844}, "sites": [["Ca", "2g", 0, 0, 0.2443], ["Ca", "2h", "1/3", "2/3", 0.247], ["Ca", "3j", 0.4413, 0.103, 0], ["Ca", "3k", 0.3953, 0.3407, 0.5], ["P", "3j", 0.0794, 0.7143, 0], ["P", "3k", 0.0226, 0.3029, 0.5], ["O", "1e", "2/3", "1/3", 0], ["O", "3j", 0.0099, 0.83, 0], ["O", "3j", 0.1918, 0.4595, 0], ["O", "3k", 0.0906, 0.8836, 0.5], ["O", "3k", 0.1459, 0.4875, 0.5], ["O", "6l", 0.0242, 0.6049, 0.1831], ["O", "6l", 0.3405, 0.0911, 0.3213]], "relaxed_in": "r²SCAN", "starting_structure": "a calculated one from the Materials Project"}, "values": {"has_imaginary_modes": true, "most_imaginary_frequency_cm-1": -61, "most_imaginary_at": "Γ", "highest_frequency_cm-1": 1137, "optical_frequencies_at_gamma_cm-1": [-61, -61, -24, 92, 92, 104, 109, 109, 109, 111, 111, 128, 128, 134, 134, 142, 144, 144, 150, 157, 164, 164, 166, 175, 175, 178, 182, 182, 188, 193, 203, 203, 204, 204, 209, 220, 220, 222, 223, 223, 227, 231, 238, 238, 241, 241, 243, 243, 253, 264, 271, 271, 274, 274, 274, 279, 287, 287, 298, 306, 309, 310, 310, 327, 411, 412, 412, 431, 431, 435, 435, 444, 464, 464, 470, 482, 486, 486, 549, 551, 551, 564, 564, 567, 569, 569, 576, 582, 582, 595, 595, 597, 602, 608, 614, 614, 943, 948, 948, 966, 967, 967, 1002, 1002, 1026, 1028, 1036, 1036, 1040, 1040, 1043, 1049, 1049, 1060, 1060, 1066, 1082, 1085, 1085, 1137], "frequencies_at_zone_boundary_cm-1": {"M": [-50, -50, 32, 63, 68, 76, 82, 89, 94, 99, 109, 112, 120, 120, 125, 128, 130, 135, 138, 144, 145, 153, 154, 154, 164, 166, 174, 178, 182, 184, 187, 190, 192, 194, 195, 199, 202, 206, 211, 215, 219, 221, 223, 228, 230, 235, 239, 241, 245, 245, 248, 255, 263, 268, 271, 272, 276, 281, 281, 303, 304, 310, 310, 313, 314, 322, 338, 409, 411, 415, 429, 429, 436, 442, 447, 460, 462, 466, 482, 496, 516, 549, 550, 551, 562, 565, 567, 567, 570, 571, 582, 588, 592, 593, 604, 606, 614, 616, 618, 942, 948, 949, 964, 967, 968, 1003, 1014, 1026, 1028, 1032, 1035, 1037, 1045, 1051, 1052, 1056, 1060, 1061, 1068, 1078, 1111, 1122, 1134], "L": [9, 22, 37, 65, 86, 87, 92, 102, 104, 106, 111, 111, 117, 125, 128, 129, 130, 144, 145, 153, 157, 158, 166, 167, 172, 177, 181, 182, 190, 190, 190, 194, 194, 198, 204, 205, 208, 213, 213, 217, 218, 223, 224, 229, 231, 235, 237, 243, 247, 250, 257, 258, 261, 265, 267, 271, 273, 275, 279, 284, 284, 294, 297, 299, 300, 315, 325, 413, 418, 428, 431, 434, 436, 446, 446, 455, 461, 463, 482, 489, 500, 554, 557, 560, 561, 563, 566, 568, 571, 572, 577, 580, 592, 602, 606, 607, 607, 610, 612, 943, 948, 949, 964, 966, 968, 998, 1008, 1024, 1029, 1031, 1033, 1042, 1049, 1050, 1054, 1057, 1065, 1078, 1087, 1088, 1094, 1118, 1120], "A": [27, 27, 65, 79, 79, 84, 84, 87, 100, 100, 112, 113, 116, 116, 127, 127, 142, 142, 143, 143, 156, 165, 165, 169, 169, 171, 171, 184, 185, 192, 194, 194, 195, 195, 206, 209, 209, 209, 214, 219, 219, 225, 225, 226, 226, 228, 243, 252, 253, 253, 255, 259, 259, 262, 262, 274, 275, 278, 278, 283, 283, 292, 297, 297, 311, 323, 328, 415, 415, 428, 433, 433, 438, 438, 453, 459, 463, 463, 478, 483, 483, 553, 553, 561, 561, 567, 570, 570, 570, 571, 571, 586, 602, 602, 602, 607, 608, 608, 609, 944, 948, 948, 966, 966, 966, 999, 999, 1030, 1032, 1032, 1038, 1041, 1041, 1046, 1046, 1074, 1078, 1078, 1084, 1084, 1095, 1108, 1120]}, "dispersion_cm-1": {"(ζ, 0, 0)": {"ζ = 0": [-61, -61, -24, 0, 0, 0, 92, 97, 104, 109, 109, 111, 111, 113, 128, 128, 134, 134, 142, 144, 144, "…", 1078, 1082, 1085, 1127, 1137], "ζ = 1/4*": [-56, -56, 14, 38, 40, 60, 86, 93, 97, 108, 111, 114, 114, 122, 123, "…", 1067, 1078, 1101, 1126, 1136], "ζ = 1/2": [-50, -50, 32, 63, 68, 76, 82, 89, 94, 99, 109, 112, 120, 120, 125, 128, "…", 1068, 1078, 1111, 1122, 1134]}, "(ζ, ζ, 0)": {"ζ = 0": [-61, -61, -24, 0, 0, 0, 92, 97, 104, 109, 109, 111, 111, 113, 128, 128, 134, 134, 142, 144, 144, "…", 1078, 1082, 1085, 1127, 1137], "ζ = 1/3*": [-51, -47, 36, 74, 75, 79, 83, 85, 87, 89, 110, 116, 117, 122, 123, "…", 1064, 1079, 1114, 1125, 1129], "ζ = 1/2": [-50, -50, 32, 63, 68, 76, 82, 89, 94, 99, 109, 112, 120, 120, 125, 128, "…", 1068, 1078, 1111, 1122, 1134]}, "(0, 0, ζ)": {"ζ = 0": [-61, -61, -22, 0, 0, 0, 92, 92, 109, 109, 109, 110, 111, 111, 128, 128, 134, 134, 142, 144, 144, 150, 157, 164, 164, "…", 1066, 1082, 1085, 1085, 1115, 1137], "ζ = 1/4*": [-42, -42, 35, 47, 47, 87, 88, 88, 105, 105, 107, 109, 117, 117, 130, 130, 135, 139, 139, 147, 147, 153, 167, "…", 1071, 1085, 1085, 1086, 1112, 1129], "ζ = 1/2": [27, 27, 65, 79, 79, 84, 84, 87, 100, 100, 112, 113, 116, 116, 127, 127, 142, 142, 143, 143, 156, 165, 165, 169, "…", 1078, 1078, 1084, 1084, 1095, 1108, 1120]}}, "density_of_states": {"bin_width_cm-1": 100, "percent_of_modes": [6, 21, 22, 4, 11, 11, 4, 0, 0, 5, 12, 2], "percent_imaginary": 1.3}, "mean_frequency_cm-1": null, "zero_point_energy_meV_per_atom": null, "vibrational_entropy_J_per_K_mol_atoms": null, "isochoric_heat_capacity_J_per_K_mol_atoms": null}, "ground_state": {"method": "r²SCAN", "program": "our DFT code", "energy_above_hull_meV_per_atom": 3, "magnetic_order": "none"}, "notes_on_the_results": {"notes": ["There are imaginary modes at 2 of the 4 wavevectors that were calculated. The lowest calculated mode is 61i cm⁻¹ at Γ. It has 73% of its kinetic energy on O and 24% on Ca. O moves furthest. So the crystal would distort at 0 K, unless zero-point motion prevents it. Heat can make such a structure stable, which harmonic phonons can't show.", "The optical frequencies at Γ are without the shift of the longitudinal modes, which takes none above the highest.", "The sums over the modes don't count as values, since they need every mode to be real. With every imaginary mode, which is 1.3% of all, taken as a real one of the same size, the sums over the zone give a mean frequency of 442 cm⁻¹, a zero-point energy of 82.3 meV per atom, and at 298 K an entropy of 19.0 and a heat capacity of 17.3 J/(K·mol of atoms). The lowest gap in the spectrum runs from 366 to 409 cm⁻¹."]}, "run_times": {"this_property": ["Our DFT code, r²SCAN single point (41 atoms, 48 k-points): 57 s on 4 vCPUs (AMD EPYC).", "Our DFT code, r²SCAN single point, 207 runs: from 15 s (41 atoms, 48 k-points) to 79 s (82 atoms, 24 k-points) on 16 vCPUs (AMD EPYC), summing to 2.9 h.", "Our DFT code, r²SCAN DFPT permittivity and Born charges with their ground state (41 atoms, 36 k-points, further k-points of its own for the field's response): 48 s on 16 vCPUs (AMD EPYC).", "phonopy, phonon spectrum and thermal properties from given force constants (41 atoms): 12 s on 4 vCPUs (AMD EPYC).", "phonopy, phonon density of states from given force constants (41 atoms): 4 s on 4 vCPUs (AMD EPYC).", "phonopy, phonon dispersion from given force constants (41 atoms): 2 s on 4 vCPUs (AMD EPYC).", "Together these used 47 vCPU-hours."]}}